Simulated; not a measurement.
{"formula": "Rb3Tl2PuO6", "space_group": "C2/m", "property": "magnetic ground state among collinear orders", "method": {"name": "r²SCAN+U (U = 1 eV on Pu)", "program": "dft", "known_error": "Our tests don't give its error for the magnetic order of a compound of Np or Pu, and it can choose the wrong order, or give one to a crystal that really has none."}, "notes": ["The moments are spins alone, and a site's is that within a sphere whose radius is about 0.4 of its atom's shortest bond.", "A label such as O1 counts that element's sites, in the structure's order.", "The values with spin–orbit coupling rest on a further run, with no atom moved and the spins started along c. All the others leave it out. A small change in an actinide's spin doesn't show that the coupling matters little.", "The moments on plutonium are the spins alone, without the orbital moment, which opposes the spin and is usually as large or larger. The real moments on plutonium, and their order, may be quite different, or they may vanish.", "With spin–orbit coupling a gap in r²SCAN+U is usually too narrow, so it needn't be nearer the real one than the gap without."], "caution": "Some of these results are doubtful; see the notes after them.", "values": {"magnetic_order": "antiferromagnetic", "kind_of_order_is_decided_in_this_method": false, "net_moment_μB_per_formula_unit": 0.0, "site_moments_μB": {"Pu": [1.24, -1.24], "O1": [0.08, -0.08], "O2": [0.09, -0.09]}, "with_spin_orbit": {"sizes_of_spin_moments_μB": {"Pu": 1.13}}, "without_it_on_the_same_k_points": {"sizes_of_spin_moments_μB": {"Pu": 1.24}}, "list_of_orders": [{"order": "the ground state's order (spins opposed in all of the Pu–Pu pairs at 6.58 Å and none at 6.64 Å)", "energy_meV_per_magnetic_atom": -0.4}, {"order": "spins opposed in all of the Pu–Pu pairs at 6.58 Å and all at 6.64 Å", "energy_meV_per_magnetic_atom": -0.3}, {"order": "spins opposed in half of the Pu–Pu pairs at 6.58 Å and none at 6.64 Å", "energy_meV_per_magnetic_atom": -0.3}, {"order": "spins opposed in half of the Pu–Pu pairs at 6.58 Å and all at 6.64 Å", "energy_meV_per_magnetic_atom": -0.2}, {"order": "parallel spins", "energy_meV_per_magnetic_atom": 0}]}, "structure": {"cell": {"a": 7.053, "b": 11.121, "c": 6.638, "beta": 112.21}, "sites": [["Rb", "2a", 0, 0, 0], ["Rb", "4g", 0, 0.3212, 0], ["Tl", "4h", 0, 0.1781, 0.5], ["Pu", "2d", 0, 0.5, 0.5], ["O", "4i", 0.3497, 0, 0.6879], ["O", "8j", 0.1881, 0.3661, 0.6932]], "relaxed_in": "r²SCAN+U (U = 1 eV on Pu)", "starting_structure": "a calculated one from the Alexandria database"}, "ground_state": {"method": "r²SCAN+U", "program": "dft", "energy_above_hull_meV_per_atom": 80}, "notes_on_the_results": {"notes": ["By their coarse meshes of k-points, the list's energies can be several meV off.", "The lowest orders that were compared lie within 1 meV per magnetic atom of each other, so in this method the crystal would order only below about 10 K, if at all, unless other pairs of spins couple more strongly.", "The magnetic order is undecided, since the lowest states are too close to rank with confidence. One of them has a net moment of 1.0 μB per formula unit, and the values are for another. Spins are opposed in all of the Pu–Pu pairs at 6.58 Å and in none at 6.64 Å. The spins form alternating (010) layers, 5.6 Å apart. With its spins parallel, the net moment is 1.00 μB per formula unit, which counts the spin outside the spheres too.", "This is the lowest state found from seven collinear starts. The list's distances and energies, per Pu, are from rougher runs with fewer k-points, on the structure relaxed from parallel spins. With the full k-points, and relaxed only where that promised a gain, this state lies 0.4 meV per Pu below parallel spins. Relaxing this order promised next to no gain, so its structure is the one to which the parallel start relaxed. In the rougher runs, an opposed order at −0.2 meV per Pu has a gap in r²SCAN+U that is 0.08 eV wider than parallel spins'. The list leaves out further states, from −0.1 up.", "The electrons with a U may settle in several states, and this is the lowest that a search found in this cell."]}}